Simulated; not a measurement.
{"formula": "ZnInMoO4", "space_group": "Imma", "property": "band gap", "method": {"name": "HSE06, without phonons or spin–orbit coupling", "program": "dft", "known_error": "In our one test on a magnet of a 4d or 5d metal HSE06's gap was about 2 eV wider than the measured one, and in 44 magnetic insulators of 3d metals it missed by 0.7 eV on average."}, "notes": ["Whether the gap is direct is judged in the zone of the magnetic cell, which is twice as large as the crystal's primitive cell and folds its bands.", "HSE06 with spin–orbit coupling isn't set up here for magnets.", "Spin–orbit coupling, which is left out, may change this gap.", "An atomic sphere holds only a third to three quarters of a 4d or 5d ion's spin.", "The remaining notes are on the crystal's structure and ground state.", "The gap in r²SCAN+U may be too narrow, but a U on Mo or W can also open a gap in a crystal that is really a metal.", "r²SCAN+U can choose the wrong magnetic order, or give one to a crystal that really has none."], "caution": "Some of these results are doubtful; see the notes after them.", "values": {"band_gap_eV": 1.61, "gap_type": "indirect", "least_direct_gap_eV": 1.84, "band_gap_with_spin_orbit_eV": null, "sizes_of_the_largest_moments_within_atomic_spheres_μB": {"Mo": 1.7}}, "structure": {"cell": {"a": 6.348, "b": 6.091, "c": 8.958}, "sites": [["Zn", "4e", 0, 0.25, 0.6232], ["In", "4c", 0.25, 0.25, 0.25], ["Mo", "4a", 0, 0, 0], ["O", "8h", 0, 0.0087, 0.2392], ["O", "8i", 0.2399, 0.25, 0.006]], "relaxed_in": "r²SCAN+U (U = 2.7 eV on Mo)", "starting_structure": "a calculated one from the Alexandria database"}, "ground_state": {"method": "r²SCAN+U", "program": "dft", "energy_above_hull_meV_per_atom": 26, "band_gap_eV": 1.56, "magnetic_order": "antiferromagnetic"}, "notes_on_the_results": {"notes": ["HSE06 can hold up moments and open a false gap in a compound of a 4d or 5d metal that is really a metal, as many ruthenates and molybdates are.", "The remaining notes are on the crystal's structure and ground state.", "A U works against bonds between atoms of Mo or W, and favours moments in their place. In this crystal, atoms of Mo or W have moments, and their polyhedra share edges or faces. Not all such neighbours really bond. But if these do, their moments, their couplings and the gap may be false, and a form with shorter bonds may be more stable. An oxide may also seem much more stable than it is: of 36 with such moments, the U lowered the energy above the hull in 28, and by over 100 meV per atom in 11."]}, "run_times": {"this_property": ["HSE06 single point with band energies (28 atoms, 24 k-points, bands at 3 k-points, spin-polarised): 54 s on 16 vCPUs (AMD EPYC).", "PBEsol+U single point (28 atoms, 15 k-points, spin-polarised): 14 s on 4 vCPUs (AMD EPYC).", "HSE06 single point (28 atoms, 24 k-points, spin-polarised): 40 s on 16 vCPUs (AMD EPYC).", "Together these used 26 vCPU-minutes."]}}